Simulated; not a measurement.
{"formula": "Y3PtAl3Ge2", "space_group": "P-62m", "property": "surface energy and work function", "of": {"face": "(1 0 -1 0)", "termination": "Y, with Ge at 0.49 Å beneath it as cut"}, "method": {"name": "r²SCAN on a slab", "program": "dft", "known_error": "In our r²SCAN tests, work functions were 0.2 eV too low on average and up to 0.7 (37 faces of 16 crystals), and five elements' mean surface energies within 21% of measurement; compounds' are untested."}, "notes": ["The surface stress is rough: in our test on one face of a metal, it went from 0.8 to 1.9 N/m with the mesh and the thickness.", "The cut breaks 13.6 Y–Al (3.25 Å), 13.6 Y–Ge (2.98 Å), 13.6 Y–Y (3.64 Å) and 6.8 Al–Ge (2.75 Å) bonds per nm², for the two new faces together.", "The slab is bare and stoichiometric. A learned potential (PET-OMat) chose its cut and starting positions, from which r²SCAN relaxed it. A reconstruction may have been missed, and no other thickness was tried.", "The values leave out spin–orbit coupling."], "values": {"surface_energy_J_per_m2": 1.05, "work_function_eV": 2.94, "tensile_surface_stress_averaged_over_directions_N_per_m": 1.6, "outer_atoms_move_out_from_slab_middle_A": {"Y": -0.07}}, "structure": {"cell": {"a": 6.973, "c": 4.227}, "sites": [["Y", "3f", 0.4147, 0, 0], ["Pt", "1a", 0, 0, 0], ["Al", "3g", 0.7693, 0, 0.5], ["Ge", "2d", "1/3", "2/3", 0.5]], "relaxed_in": "r²SCAN", "starting_structure": "a calculated one from the Open Quantum Materials Database", "slab": {"atoms": 27, "thickness_A": 18.1, "surface_cell": {"a": 4.23, "b": 6.97, "gamma": 90.0}}}, "ground_state": {"method": "r²SCAN", "program": "dft", "energy_above_hull_meV_per_atom": 0, "magnetic_order": "none"}, "run_times": {"this_property": ["The learned potential PET-OMat, first guess at the structure, which DFT may not use (9 atoms): 7 s on 4 vCPUs (AMD EPYC).", "The learned potential PET-OMat, screening and relaxations of candidate slabs, 3 runs (at most 112 atoms): from 18 s (1 face) to 2.8 min (11 faces) on 16 vCPUs, summing to 3.8 min.", "r²SCAN relaxation in a fixed cell, 3 runs (27 atoms, cell with vacuum): from 25 s (36 k-points, 4 steps) to 42 s (54 k-points, 6 steps) on 16 vCPUs, summing to 93 s.", "r²SCAN single point, 3 runs (27 atoms, cell with vacuum): from 20 s (64 k-points) to 41 s (104 k-points) on 16 vCPUs (AMD EPYC), summing to 88 s.", "r²SCAN single point, 3 runs (9 atoms): from 15 s (1,024 k-points) to 48 s (1,235 k-points) on 4 vCPUs (AMD EPYC), summing to 1.8 min.", "Together these used 1.9 vCPU-hours.", "These runs were for 3 cuts of its faces together."]}}